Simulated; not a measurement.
{"formula": "Ba2GaSe4", "space_group": "P2_1/c", "property": "the gap and the moments in a hybrid functional", "method": {"name": "a hybrid functional, starting from the crystal as relaxed in r²SCAN+rVV10", "program": "dft", "settings": {"hybrid": "B3LYP"}, "run_in": "B3LYP", "as_run": ["The DFT code calculated the crystal as relaxed in r²SCAN+rVV10, with no atom moved, in B3LYP, which has 20% exact exchange at every range, with parameters fitted to molecules."], "in_general": "Bands and any moments are made self-consistent in the hybrid from the ground state's magnetic order, with atoms held and without spin–orbit coupling. The less a crystal screens, the more exact exchange it needs. In our tests against 125 nonmagnetic solids' measured gaps, HSE06 was mostly nearer where PBE0 gave under 5 eV, which averaged 0.5 too wide. PBE0 was nearer above. Beyond 6.5 eV both fell short. The DFT code gives the levels and the moments, and our own scripts find the band edges among them."}, "notes": ["The DFT code calculated the crystal as relaxed in r²SCAN+rVV10, with no atom moved, in B3LYP, which has 20% exact exchange at every range, with parameters fitted to molecules."], "structure": {"cell": {"a": 13.229, "b": 6.438, "c": 20.62, "beta": 104.36}, "sites": [["Ba", "4e", 0.0264, 0.2316, 0.1873], ["Ba", "4e", 0.1188, 0.2373, 0.4621], ["Ba", "4e", 0.3534, 0.7437, 0.451], ["Ba", "4e", 0.3929, 0.2353, 0.2839], ["Ga", "4e", 0.1964, 0.6826, 0.6], ["Ga", "4e", 0.3858, 0.1767, 0.5982], ["Se", "4e", 0.0809, 0.7264, 0.1653], ["Se", "4e", 0.1092, 0.7355, 0.4823], ["Se", "4e", 0.1868, 0.049, 0.3255], ["Se", "4e", 0.1879, 0.0795, 0.8248], ["Se", "4e", 0.2289, 0.1893, 0.1261], ["Se", "4e", 0.3727, 0.6953, 0.1161], ["Se", "4e", 0.3844, 0.2461, 0.4852], ["Se", "4e", 0.4571, 0.7354, 0.3214]], "relaxed_in": "r²SCAN+rVV10", "starting_structure": "a calculated one from the Materials Project"}, "values": {"band_gap_by_B3LYP_in_eV": 2.32}, "notes_on_the_results": {"notes": ["Band gap (B3LYP): 2.32 eV, direct, at the zone-boundary point k = (0, 0.5, 0). r²SCAN+rVV10's own gap is 1.29 eV, and direct. Here k is in the reciprocal axes of the conventional cell."]}, "run_times": {"this_calculation": ["B3LYP single point with band energies (56 atoms, 4 k-points, bands at 1 k-point): 87 s on 32 vCPUs (AMD EPYC)."]}}